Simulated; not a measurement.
{"formula": "LaAg2TeO6", "space_group": "P2_1/c", "property": "relaxed structure and formation energy", "method": {"name": "r²SCAN", "program": "dft", "known_error": "On oxides and halides in our tests, it missed measured formation enthalpies by 0.07 eV per atom and volumes by 1% on average. Its competing phases and elements may have used any of our builds. Put on one zero, their energies agreed within 0.13 meV per atom in nine of ten, but about one magnetic run in fifty ended in another state."}, "notes": ["A learned potential took the relaxation's first steps, and DFT finished it. No distortion of lower symmetry was looked for, except any that an order of spins or orbitals brings, so the crystal may be unstable against one.", "The values with spin–orbit coupling rest on a further run, with no atom moved and the spins started along c. All the others leave it out.", "The hull is built from a list of measured and predicted phases of these elements, in the same method. Most of those were relaxed by a learned potential and then loosely by DFT, which in a few left the potential's cell as it was.", "In our tests the cohesive energies of 22 transition metals missed by 0.4 eV per atom on average, and a compound carries its elements' errors in proportion.", "A label such as O1 counts that element's sites, in the structure's order.", "Our list of phases has no other structure of this formula, so none was compared.", "Without a U, r²SCAN can turn an insulating oxide or halide with moments into a metal.", "r²SCAN can give a metal moments that are too large, or that the real one lacks, and can choose the wrong order."], "caution": "Some of these results are doubtful; see the notes after them.", "values": {"formation_energy_eV_per_atom": -1.438, "energy_above_hull_meV_per_atom": 72, "cohesive_energy_eV_per_atom": 4.34, "band_gap_eV": 0.0, "states_at_fermi_level_per_eV_per_atom": 0.21, "unenhanced_sommerfeld_coefficient_mJ_per_K2_per_mol_of_atoms": 0.5, "density_g_per_cm3": 7.02, "volume_Å3_per_atom": 13.68, "magnetic_order": "ferromagnetic", "kind_of_order_is_decided_in_this_method": false, "net_moment_μB_per_formula_unit": 1.0, "formation_energy_with_spin_orbit_eV_per_atom": -1.431, "band_gap_with_spin_orbit_eV": 0.0, "states_at_fermi_level_with_spin_orbit_per_eV_per_atom": 0.22, "dimensions_of_bonding": 3, "is_polar": false, "nearest_neighbours_Å": {"Te–O": 1.9, "Ag–O": 2.3, "La–O": 2.31}, "neighbours": {"Ag": "7 O (5 at 2.30 to 2.44 and 2 at 2.78 to 2.83 Å) [1 more O at 3.32 Å]", "La": "6 O (2 at 2.31, 2 at 2.49 and 2 at 2.52 Å) [LaO₆ octahedron, angles 78 to 102°]", "Te": "6 O (2 at 1.90, 2 at 1.94 and 2 at 1.97 Å) [TeO₆ octahedron]", "O1": "1 Te at 1.97 Å, 2 Ag at 2.30 and 2.33 Å and 1 La at 2.52 Å", "O2": "1 Te at 1.90 Å, 1 La at 2.31 Å and 3 Ag (1 at 2.40, 1 at 2.78 and 1 at 2.83 Å)", "O3": "1 Te at 1.94 Å, 2 Ag at 2.42 and 2.44 Å and 1 La at 2.49 Å"}, "shortest_distances_of_other_pairs_Å": {"Ag–La": 3.27, "Ag–Ag": 3.93}, "lowest_mixture_of_other_formulas": [{"formula": "La2TeO6", "space_group": "P2_12_12_1", "share_of_atoms": 0.45, "formation_energy_eV_per_atom": -2.741, "structure_is_from": "the Materials Project"}, {"formula": "Ag6TeO6", "space_group": "R-3", "share_of_atoms": 0.325, "formation_energy_eV_per_atom": -0.48, "structure_is_by_analogy": true}, {"formula": "Ag2TeO4", "space_group": "C2/c", "share_of_atoms": 0.175, "formation_energy_eV_per_atom": -0.679, "structure_is_from": "the Materials Project"}, {"formula": "O2", "space_group": "C2/m", "share_of_atoms": 0.05, "formation_energy_eV_per_atom": -0.028, "structure_is_from": "the Materials Project"}], "energy_above_that_mixture_meV_per_atom": 72}, "structure": {"cell": {"a": 5.606, "b": 5.925, "c": 9.893, "beta": 123.61}, "sites": [["Ag", "4e", 0.2481, 0.0548, 0.7349], ["La", "2a", 0, 0, 0], ["Te", "2d", 0.5, 0, 0.5], ["O", "4e", 0.1561, 0.0839, 0.2875], ["O", "4e", 0.2785, 0.6833, 0.0486], ["O", "4e", 0.4245, 0.2459, 0.094]], "relaxed_in": "r²SCAN", "before_relaxation": {"source": "a calculated one from the Alexandria database", "space_group": "P2_1/c", "cell": {"a": 5.681, "b": 5.976, "c": 10.023, "beta": 123.65}, "sites": [["Ag", "4e", 0.2461, 0.0543, 0.7333], ["La", "2a", 0, 0, 0], ["Te", "2d", 0.5, 0, 0.5], ["O", "4e", 0.1561, 0.0799, 0.2858], ["O", "4e", 0.2802, 0.6879, 0.0486], ["O", "4e", 0.4173, 0.2454, 0.0914]]}}, "notes_on_the_results": {"notes": ["The states at the Fermi level are averaged over about 0.1 eV. Its bands overlap so little that this average may be what gives it most of them, so they and the Sommerfeld coefficient are only rough.", "Through its 7 O, Ag shares a face with 1 La, edges with 3 Ag, 1 La and 3 Te, and corners with 4 Ag, 2 La and 1 Te. Through its 6 O, La shares faces with 2 Ag, edges with 2 Ag, and corners with 4 Ag and 6 Te. Through its 6 O, Te shares edges with 6 Ag, and corners with 2 Ag and 6 La.", "The formation energy is relative to fcc Ag, double hcp La, trigonal Te and O₂ molecules.", "The magnetic order is undecided, since the lowest states are too close to rank with confidence.", "It has no gap, as the valence and conduction bands overlap, by at least 0.18 eV.", "With spin–orbit coupling it has no gap, as the valence and conduction bands, of both spins together, overlap by at least 0.17 eV. Without it there is none, as they overlap by at least 0.18 eV. The two overlaps come from different k-points, so a change in them needn't all be the coupling's."]}, "run_times": {"relaxation_and_ground_state": ["The learned potential PET-MAD, first guess at the structure, which DFT may not use (20 atoms): 20 s on 4 vCPUs (AMD EPYC).", "r²SCAN single point, 2 runs (20 atoms): 17 s (96 k-points, light settings) and 20 s (36 k-points, spin-polarised) on 4 vCPUs (AMD EPYC).", "r²SCAN single point, 20 runs (spin-polarised): from 10 s (40 atoms, 48 k-points, light settings) to 90 s (40 atoms, 168 k-points) on 16 vCPUs (AMD EPYC), summing to 8.5 min.", "r²SCAN relaxation (20 atoms, 150 k-points, spin-polarised, 6 steps): 42 s on 16 vCPUs (AMD EPYC).", "r²SCAN single point with band energies, 5 runs (20 atoms, 336 k-points, spin-polarised): from 37 s (bands at 45 k-points) to 48 s (bands at 256 k-points) on 16 vCPUs (AMD EPYC), summing to 3.4 min.", "r²SCAN single point with density of states (20 atoms, 80 k-points, 640-point k-mesh for the density of states, spin-polarised): 22 s on 16 vCPUs (AMD EPYC).", "r²SCAN+SOC single point with density of states (20 atoms, 80 k-points, 640-point k-mesh for the density of states): 2.0 min on 16 vCPUs (AMD EPYC).", "r²SCAN+SOC single point with band energies (20 atoms, 80 k-points, bands at 20 k-points): 47 s on 16 vCPUs (AMD EPYC).", "Together these used 4.3 vCPU-hours."]}}